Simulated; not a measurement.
{"formula": "KCl", "space_group": "Fm-3m", "property": "sound speeds, the Debye temperature, and rough estimates of the thermal conductivity", "method": {"name": "Christoffel's equation for sound, starting from the crystal as relaxed in r²SCAN", "program": "VASP 6.6.1", "run_in": "r²SCAN", "by_quantity": ["Debye temperature, longitudinal speed of sound, transverse speed of sound: r²SCAN, from the elastic constants"], "in_general": "The elastic constants, from strained cells in the ground state's own method, give the speeds and the Debye temperature. Cahill's model gives the conductivity of a glass, and Slack's formula a rough one for the crystal, with no scattering calculated and the anharmonicity guessed from Poisson's ratio. In our test on 51 measured crystals, with r²SCAN's elastic constants, Slack's was typically off by a factor of 2.6, either way. The ground state's own program gives the stresses. Our own scripts fit the elastic constants to them, and apply the published formulas."}, "values": {"longitudinal_sound_speed_of_a_polycrystal_in_km/s": 4.07, "shear_sound_speed_of_a_polycrystal_in_km/s": 2.29, "Debye_mean_of_the_sound_speeds_in_km/s": 2.47, "highest_sound_speed_in_any_direction_in_km/s": 4.8, "lowest_sound_speed_in_any_direction_in_km/s": 1.81, "acoustic_impedance_of_a_polycrystal_in_MRayl": 8.1, "Debye_temperature_from_the_elastic_constants_in_K": 234, "least_lattice_thermal_conductivity_at_300_K_by_Cahill's_model_in_W/(m_K)": 0.47, "lattice_thermal_conductivity_at_300_K_by_Slack's_formula_in_W/(m_K)": 3.9}, "structure": {"cell": {"a": 6.289}, "sites": [["K", "4a", 0, 0, 0], ["Cl", "4b", 0.5, 0.5, 0.5]], "relaxed_in": "r²SCAN", "starting_structure": "a measured one from the Crystallography Open Database"}, "notes_on_the_results": {"notes": ["Sound, from the elastic constants by VASP's r²SCAN: in a polycrystal 4.07 km/s lengthwise and 2.29 in shear, from a bulk modulus of 19.1 GPa, a shear modulus of 10.5 GPa and a density of 1.99 g/cm³. Its acoustic impedance is 8.1 MRayl.", "The three waves' speeds in km/s are 4.80, 1.81 and 1.81 along a. Over all directions they range from 1.81 to 4.80.", "Debye temperature: 234 K, from a mean speed of 2.47 km/s, which is over the single crystal's directions and weights the slowest waves most.", "Cahill's model gives 0.47 W/(m K) at 300 K for the conductivity that its lattice would have as a glass, which is roughly the least that it could have.", "Slack's formula gives 3.9 W/(m K) at 300 K, for 2 atoms in the primitive cell and a Grüneisen parameter of 1.59, which is only guessed from Poisson's ratio, 0.27. No scattering of phonons was calculated."]}, "run_times": {"this_calculation": ["The learned potential PET-OMat, finite-difference Hessian to precondition DFT's relaxation, 2 runs (2 atoms): 1 s each on 4 vCPUs (AMD EPYC).", "VASP, r²SCAN relaxation in a fixed cell for the elastic constants, 2 runs (2 atoms, 7×7×7 k-mesh, 1 step): 21 to 23 s each on 4 vCPUs (AMD EPYC).", "Together these used 3.1 vCPU-minutes."]}}